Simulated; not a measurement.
{"fragment": "SiH3", "formula": "SiH3", "covered_by": "Si*, 3 in the cell, or 2.6 a nm²", "face": "NiSi(111)", "about": "Part of a network of reactions for the thermal atomic layer deposition of NiSi on itself. The slab was cut from the crystal at rev-vdW-DF2's lattice (a = 5.156, b = 3.364, c = 5.600 Å), and is 8.2 Å thick, with its lowest 57% of atoms held and Ni and Si outermost. In rev-vdW-DF2 it had the lowest surface energy, by only 1 to 3%, of 39 endings of 9 low-index faces that aren't polar, each in its smallest cell, at chemical potentials midway between those of the film's equilibria with its two neighbouring solids. In rev-vdW-DF2's tests of this slab with Cl, CO and an adatom, a finer k-mesh than the energies' moved an energy of adsorption by up to 0.01 eV (0.8%), a wider cell (where the site was the same) by 0.009 eV (0.7%), and more held layers by 0.03 eV (2.3%), where the percentages are of those energies' mean size.", "method": "Plane-wave PAW DFT in our DFT code. rev-vdW-DF2 made the structures and vibrations, from starts that learned potentials proposed, and r²SCAN+rVV10, optB88-vdW and RPBE are single points on those structures. optB88-vdW is close kin to rev-vdW-DF2, so their agreement shows little. RPBE has no dispersion, so it binds large fragments too weakly, to the slab and to each other. A star marks what is adsorbed. Energies are electronic, with no zero-point energy unless they say so. PET-MAD ran with D3 dispersion. The slab is Ni42Si48, with its lowest 51 atoms held, in a cell of 1.16 nm² by 25 Å, with a dipole correction. Its k-mesh is 2×2 shifted for structures and 3×3 shifted for energies, which are extrapolated from a Gaussian smearing of 0.2 eV. Each energy had a search for lower electronic states. rev-vdW-DF2's also tested for a magnet, and the other methods have spin only where it found one. In a bond or a structure the slab's atoms are marked (s) and the layer's (l), and z is from the slab's highest atom under the layer alone. Atoms count as bonded within 1.22 times the sum of their covalent radii plus 0.1 Å, and hollows of different stacking aren't told apart. Wavenumbers are with the slab held still, so by the reduced mass the stretch of a bond to one of its atoms is too low, by up to about half where that atom is much the lighter. The layer is held still too, so the stretch of a heavy atom's bond to one of its light atoms can be several times too low. The layer serves as the surface. Its atoms stay near their places in the lowest arrangement found in which all touch the slab, and none of the slab's moves by over about 1.8 Å. Each energy is taken against that layer alone. Whatever the equation names is added to the whole layer. Whether such a layer would form, or last at a process's temperature, isn't tested here.", "the_layer_alone_in_rev-vdW-DF2": {"copies_by_their_bonds": {"Si to 2 Ni and 3 Si": 3}}, "known_errors": ["Against 9 binding energies of H, O and small molecules on Ru, Rh and Ir, derived from measurements, the mean absolute error was 0.33 eV (29% of the mean size) in rev-vdW-DF2, 0.49 (43%) in r²SCAN+rVV10, 0.33 (29%) in optB88-vdW and 0.29 (25%) in RPBE. In rev-vdW-DF2, all of them were too strong. RPBE's error is mostly that of NH₃ and two alkanes, which it binds too weakly or not at all. In rev-vdW-DF2, 7 differences between them of over 0.2 eV (0.61 on average) were 25% off, and 100% had the right sign. So rev-vdW-DF2 missed our pass mark (0.2 eV and 25%, with differences under 50% off and 85% right in sign). Trends between faces are barely tested. No measured case had a halogen, a precursor or a large ligand, or was on Mo or a compound.", "That check is of clean faces. Among spectators only two values were checked, water's binding among O on Ru and CO's barrier to burning among O on Rh (with 0.44 of a layer, against the measured 0.5), and the mean absolute error was 0.18 eV (20% of the mean size) in rev-vdW-DF2, 0.33 (37%) in r²SCAN+rVV10, 0.18 (21%) in optB88-vdW and 0.27 (30%) in RPBE. These are too few for a pass.", "A lower arrangement may exist. A fragment that is no step's reactant has seldom had such a start.", "Of 161 random states and tops on covered faces, a search twice as long from another seed found one lower by over 0.1 eV for 29 (18%), by 1.12 eV at most, and only a higher one for 25. It found one for 1 of the 2 that had none.", "In 14 random cases with no spin in the narrower cells, VASP's r²SCAN+rVV10 gave the saddles' heights over their two ends within 0.008 eV of this program's on average (1.0% of their mean size), and 0.04 eV at worst."], "search": "The learned potential PET-MAD relaxed 32 starts, and then 16 changes to the lowest. Another learned potential relaxed the lowest again, with more starts. DFT relaxed 5 of the proposed structures.", "reaction": "SiH4(g) → SiH3* + 0.5 H2(g)", "its_energy_eV": {"covered": {"rev-vdW-DF2": -0.63, "r²SCAN+rVV10": -0.7, "optB88-vdW": -0.64, "RPBE": -0.32, "range": "0.38 eV, 66% of their mean size (0.07 eV without RPBE)", "signs": "agree"}, "clean": {"rev-vdW-DF2": -0.88, "r²SCAN+rVV10": -0.97, "optB88-vdW": -0.89, "RPBE": -0.53}}, "rise_from_the_clean_face_eV": {"rev-vdW-DF2": 0.25, "r²SCAN+rVV10": 0.28, "optB88-vdW": 0.24, "RPBE": 0.21, "range": "0.07 eV, 29% of their mean size (0.04 eV without RPBE)", "signs": "agree"}, "in_rev-vdW-DF2": {"bonded": "Si to 1 Si", "bonded_on_the_clean_face": "Si to 1 Si", "bonds_to_the_slab_Å": {"Si1–Si(l)": [2.36]}, "own_bonds_Å": {"Si1–H2": 1.49, "Si1–H3": 1.49, "Si1–H4": 1.49}, "bader_charge_e": 0.13, "bader_charges_e": {"Si1": 2.05, "H2": -0.64, "H3": -0.64, "H4": -0.64}, "work_function_eV": {"the_layer_alone": 4.85, "with_it": 4.74}, "wavenumbers_cm-1": "62 66 92 280 472 485 824 900 903 2135 2153 2156", "structure_Å": "Si1 0.00 0.00 2.69; H2 -0.43 -1.01 3.71; H3 1.40 0.42 2.98; H4 -0.91 1.18 2.74; Si(l) -0.05 -1.04 0.58"}, "run_times": ["a search for a fragment's layers with the learned potential PET-MAD (111 atoms): 1,681 s on 16 vCPUs (AMD EPYC).", "anneals by molecular dynamics, and relaxations with a learned potential, and not DFT (93 atoms): 109 s on one shared H100.", "relaxations with a learned potential, and not DFT, 2 runs (93 to 97 atoms): 1 to 12 s each on one shared H100.", "rev-vdW-DF2 relaxation of a slab in our DFT code, 7 runs (93 to 97 atoms): 56 to 201 s each on 16 vCPUs (AMD EPYC).", "rev-vdW-DF2 single point on a slab in our DFT code, with a search for lower electronic states, 3 runs (93 to 97 atoms): 19 to 333 s each on 16 vCPUs (AMD EPYC).", "a search for a fragment's poses with the learned potential PET-MAD (97 atoms): 146 s on 16 vCPUs (AMD EPYC).", "r²SCAN+rVV10 single point on a slab in our DFT code, with a search for lower electronic states, 2 runs (93 to 97 atoms): 116 to 175 s each on 16 vCPUs (AMD EPYC).", "optB88-vdW single point on a slab in our DFT code, with a search for lower electronic states, 2 runs (93 to 97 atoms): 39 to 58 s each on 16 vCPUs (AMD EPYC).", "RPBE single point on a slab in our DFT code, with a search for lower electronic states, 2 runs (93 to 97 atoms): 47 to 48 s each on 16 vCPUs (AMD EPYC).", "rev-vdW-DF2 force constants of an adsorbate by finite differences in our DFT code (97 atoms): 402 s on 16 vCPUs (AMD EPYC)."]}